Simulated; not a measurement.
{"formula": "W11MoO36", "space_group": "Pmmm", "property": "dielectric response", "method": {"name": "r²SCAN perturbation theory, at 0 K", "program": "dft", "known_error": "In our tests against measurements, in r²SCAN, electronic permittivities over 5, in transition metals' compounds, were typically 16% too high (12 crystals)."}, "notes": ["But for a few atoms, the crystal's cell is nearly 4 copies of a smaller one. The smaller cell's bands and phonon branches are folded into this one's zone, so a gap may be direct, or a state or mode lie at Γ, only by that folding.", "In our tests on crystals that have gaps under 1.5 eV and no Pb or Bi, the electronic permittivity was up to 40% off.", "The indices and the reflectance, at normal incidence, hold well below the gap and above the vibrations, and the polarisability is by Clausius and Mossotti's relation. A single permittivity is a mean over directions, and the single index and the reflectance follow from the mean electronic permittivity. The principal indices are listed lowest first, and the birefringence is their spread.", "Tensors have x along a and y in the plane of a and b, and a Born tensor is that of the atom at its site's listed position, with a row for each direction of the field. An element's sites are numbered in the structure's order.", "The listed frequencies are harmonic, at Γ and transverse, with each degenerate set given once, and a negative one is imaginary. Stability away from Γ wasn't calculated.", "The values leave out spin–orbit coupling."], "structure": {"cell": {"a": 3.796, "b": 7.382, "c": 25.565}, "sites": [["W", "1a", 0, 0, 0], ["W", "2r", 0, 0.5, 0.2501], ["W", "4u", 0, 0.2501, 0.3751], ["W", "4u", 0, 0.25, 0.125], ["Mo", "1c", 0, 0, 0.5], ["O", "1b", 0.5, 0, 0], ["O", "1d", 0.5, 0, 0.5], ["O", "2q", 0, 0, 0.1429], ["O", "2q", 0, 0, 0.3572], ["O", "2r", 0, 0.5, 0.1071], ["O", "2r", 0, 0.5, 0.3931], ["O", "2t", 0.5, 0.5, 0.2501], ["O", "4u", 0, 0.1779, 0.4464], ["O", "4u", 0, 0.1787, 0.0536], ["O", "4u", 0, 0.3214, 0.1965], ["O", "4u", 0, 0.3212, 0.3036], ["O", "4v", 0.5, 0.2501, 0.3752], ["O", "4v", 0.5, 0.25, 0.125]], "relaxed_in": "r²SCAN", "starting_structure": "a calculated one from the Materials Project"}, "values": {"static_permittivity": null, "electronic_permittivity": 6.93, "ionic_permittivity": null, "refractive_index": 2.63, "principal_refractive_indices": [2.565, 2.595, 2.732], "birefringence": 0.168, "reflectance_below_the_gap": 0.202, "electronic_polarisability_Å3_per_formula_unit": 114, "static_permittivity_tensor": null, "electronic_permittivity_tensor": [[7.46, 0, 0], [0, 6.58, 0], [0, 0, 6.74]], "born_charges_e": [{"site": "W1", "mean": 12.09, "tensor": [[12.78, 0, 0], [0, 8.45, 0], [0, 0, 15.05]]}, {"site": "W2", "mean": 12.12, "tensor": [[12.8, 0, 0], [0, 8.55, 0], [0, 0, 14.99]]}, {"site": "W3", "mean": 11.98, "tensor": [[12.83, 0, 0], [0, 13.04, -2.95], [0, -2.75, 10.05]]}, {"site": "W4", "mean": 12.03, "tensor": [[12.78, 0, 0], [0, 12.98, 2.63], [0, 2.72, 10.33]]}, {"site": "Mo", "mean": 12.24, "tensor": [[14.85, 0, 0], [0, 8.46, 0], [0, 0, 13.41]]}, {"site": "O1", "mean": -4.21, "tensor": [[-9.4, 0, 0], [0, -1.2, 0], [0, 0, -2.03]]}, {"site": "O2", "mean": -4.58, "tensor": [[-10.88, 0, 0], [0, -1.13, 0], [0, 0, -1.71]]}, {"site": "O3", "mean": -3.88, "tensor": [[-1.69, 0, 0], [0, -8.58, 0], [0, 0, -1.36]]}, {"site": "O4", "mean": -3.81, "tensor": [[-1.69, 0, 0], [0, -8.4, 0], [0, 0, -1.35]]}, {"site": "O5", "mean": -3.87, "tensor": [[-1.69, 0, 0], [0, -8.57, 0], [0, 0, -1.36]]}, {"site": "O6", "mean": -3.91, "tensor": [[-1.69, 0, 0], [0, -8.72, 0], [0, 0, -1.31]]}, {"site": "O7", "mean": -4.22, "tensor": [[-9.42, 0, 0], [0, -1.22, 0], [0, 0, -2.03]]}, {"site": "O8", "mean": -3.84, "tensor": [[-1.8, 0, 0], [0, -3.2, 3.34], [0, 3.07, -6.52]]}, {"site": "O9", "mean": -3.95, "tensor": [[-1.69, 0, 0], [0, -3.13, -3.15], [0, -3.27, -7.02]]}, {"site": "O10", "mean": -3.95, "tensor": [[-1.69, 0, 0], [0, -3.14, -3.15], [0, -3.26, -7.01]]}, {"site": "O11", "mean": -3.94, "tensor": [[-1.71, 0, 0], [0, -3.18, 3.23], [0, 3.25, -6.93]]}, {"site": "O12", "mean": -4.22, "tensor": [[-9.46, 0, 0], [0, -1.78, 0.39], [0, 0.35, -1.42]]}, {"site": "O13", "mean": -4.2, "tensor": [[-9.4, 0, 0], [0, -1.77, -0.33], [0, -0.34, -1.44]]}], "infrared_active_frequencies_cm-1": [-404, -303, -266, -259, -256, -232, -197, -181, -171, -72, 41, 62, 89, 99, 134, 144, 145, 149, 156, 183, 184, 185, 190, 199, 229, 237, 287, 295, 295, 299, 299, 310, 314, 329, 330, 336, 337, 353, 360, 374, 392, 393, 406, 408, 416, 422, 426, 461, 469, 470, 491, 512, 533, 549, 552, 556, 561, 563, 572, 579, 649, 668, 904, 928, 979, 985, 987], "permittivity_that_each_adds": null, "other_optical_frequencies_cm-1": [-288, -259, -232, -228, -175, -169, -161, -161, -155, -64, 34, 40, 62, 63, 96, 136, 145, 148, 150, 151, 180, 180, 181, 184, 217, 218, 225, 262, 279, 294, 295, 296, 300, 308, 310, 317, 318, 327, 329, 333, 333, 337, 340, 341, 342, 351, 365, 371, 403, 419, 434, 470, 483, 489, 495, 507, 508, 508, 509, 521, 540, 550, 556, 567, 574, 611, 657, 673, 908, 945, 972, 983, 985, 987], "highest_polar_longitudinal_frequency_cm-1": 987}, "ground_state": {"method": "r²SCAN", "program": "dft", "energy_above_hull_meV_per_atom": 53, "magnetic_order": "none"}, "notes_on_the_results": {"notes": ["The static permittivity is too unsure to count as a result. A vibration at Γ is imaginary, at 404i cm⁻¹, so in r²SCAN the crystal would distort, unless zero-point motion or heat holds it. The ions' response holds only at a minimum. Moving the atoms along the vibration at 404i cm⁻¹ would lower the space group to Pmm2. From the electrons and the real vibrations alone, the static permittivity would be 12.5 along a, 13.3 along b and 13.1 along c, with a mean of 12.9. That leaves out a polar vibration that came out imaginary or at zero, so a real crystal's value may be far higher for a field along that vibration's dipole.", "The lowest optical vibration's kinetic energy is 57% O and 41% Mo, and the highest one's 100% O.", "By site, the lowest vibration's kinetic energy is 41% Mo, 31% O2 and 19% O8.", "The structure's symmetry forbids piezoelectricity.", "The remaining notes are on the crystal's structure and ground state.", "At its size, the gap in r²SCAN is typically 20 to 40% too narrow, by our tests, and can be under half the real one."]}, "run_times": {"this_property": ["r²SCAN DFPT Γ-point phonons, permittivity and Born charges with their ground state (48 atoms, 24 k-points, 100-point k-mesh for the density and further k-points of its own for the field's response): 24 s on one H100 GPU."]}}